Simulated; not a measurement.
{"formula": "CaNiIrP2", "space_group": "I-4m2", "property": "orbital make-up of the electronic states", "method": {"name": "r²SCAN, with Löwdin's projections of the states", "program": "our DFT code", "known_error": "In our tests on 61 crystals, our DFT code and VASP agreed within 0.05 eV on a centre and 1 point on a share nine times in ten, but another choice of orbitals often changes a share by 10 to 60% of itself, and typically moves a centre by 0.1 eV, or by 0.3 for an early metal's d and 0.7 for a metal's p."}, "notes": ["Our DFT code projects the states on free atoms' orbitals, made orthogonal by Löwdin's method, and our own script averages over energy, so counts and shares are approximate.", "A shell's centre is the mean energy of the middle 80% of its filled states, over all its element's atoms, and its marks are the means around their 10% and 90% points. Its count includes its share of the bonds, so a formally empty shell has one too.", "Energies are from the Fermi level, and states are counted down to −12 eV, or −17 for P 3p. A shell may have gaps between its marks, so its centre is a mean and needn't be a level. Weight in a distant band can pull a mark far out, and the centre too.", "Densities of states are of both spins, and are converged to about 5%, except beside narrow peaks and in dips. Those at the Fermi level are averaged over about 0.1 eV, so beside a steep edge they take in its tail.", "The rest of the states lies in shells that aren't named, such as most elements' outer s, or in no orbital, as between the atoms. Most metals' empty p shells aren't projected on, so their neighbours' counts and shares take in part of that weight.", "The empty d shell of Ca is projected on for the shares, and not for the counts.", "The d shell of Ca is wide enough to take in part of the neighbours' states, so its weight at the Fermi level can be too high.", "These states are calculated without spin–orbit coupling, which would split Ir 5d."], "structure": {"cell": {"a": 3.97, "c": 9.558}, "sites": [["Ca", "2a", 0, 0, 0], ["Ni", "2c", 0, 0.5, 0.25], ["Ir", "2d", 0, 0.5, 0.75], ["P", "4e", 0, 0, 0.3799]], "relaxed_in": "r²SCAN", "starting_structure": "a calculated one from the Alexandria database"}, "values": {"filled_shells": {"Ni 3d": {"electrons_per_atom": 8.9, "centre_eV": -2.37, "lower_mark_eV": -4.2, "upper_mark_eV": -0.8}, "Ir 5d": {"electrons_per_atom": 8.2, "centre_eV": -3.88, "lower_mark_eV": -6.6, "upper_mark_eV": -1.1}, "P 3p": {"electrons_per_atom": 3.8, "centre_eV": -5.42, "lower_mark_eV": -8.1, "upper_mark_eV": -1.6}}, "states_at_the_fermi_level_per_eV_per_atom": 0.62, "mean_states_per_eV_per_atom_in_ranges_from_the_fermi_level": {"−1.5 to 0 eV": 0.52, "−0.3 to 0 eV": 0.58, "0 to 0.3 eV": 0.54, "0 to 1.5 eV": 0.35}, "shares_at_the_fermi_level_percent": {"Ni 3d": 32, "Ir 5d": 27, "P 3p": 21, "Ca 3d": 12, "the rest": 8}, "states_at_the_fermi_level_per_eV_per_atom_of_its_element": {"Ca 3d": 0.37, "Ni 3d": 0.98, "Ir 5d": 0.84, "P 3p": 0.32}}, "ground_state": {"method": "r²SCAN", "program": "our DFT code", "energy_above_hull_meV_per_atom": 122, "magnetic_order": "none"}, "notes_on_the_results": {"notes": ["Within 1.5 eV of the Fermi level the density of states, per eV and atom and averaged over about 0.1 eV, is highest (0.93) at −0.40 eV. It stays above half of that from −0.58 to +0.42 eV. Within 1.5 eV of the Fermi level it is lowest (0.23) at +1.30 eV."]}, "run_times": {"this_property": ["Our DFT code, r²SCAN single point with density of states, 2 runs (5 atoms, 10×10×10 k-mesh, 18×18×18 k-mesh for the density of states): 93 s each on 4 vCPUs (Intel Xeon).", "Of these, the runs added for the analysis of the shells (methods run: r²SCAN) used 6.2 vCPU-minutes.", "Of these, the runs added for the analysis of the Fermi level (methods run: r²SCAN) used 6.2 vCPU-minutes.", "A calculation may also rest on runs that weren't added for it."]}}